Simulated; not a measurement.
{"formula": "Cs2SrAs2O6", "space_group": "R-3m", "property": "spin–orbit splittings at the band edges", "method": {"name": "r²SCAN with spin–orbit coupling", "program": "dft", "known_error": "In our tests on 11 semiconductors with no atom heavier than tellurium, r²SCAN's split-off energies were typically 5% under the measured ones (in Carrier and Wei, arXiv:cond-mat/0403409), while its gaps are usually too narrow, and its spin splittings have had only one test against measurement (Sakano et al., arXiv:1205.3005)."}, "notes": ["The bands, and so the gap, were made self-consistent with spin–orbit coupling, with no atom moved.", "The crystal has an inversion, which with time reversal keeps every level twofold, so no band's spins are split.", "Coordinates of k are in the reciprocal axes of the conventional cell.", "The remaining notes are on the crystal's structure and ground state.", "The gap in r²SCAN is typically 20 to 30% too narrow, by our tests."], "values": {"r²SCAN_gap_without_the_coupling_eV": 4.12, "r²SCAN_gap_with_the_coupling_eV": 4.12, "valence_top_at": "zone-boundary point k = (0, 0, 1.5)", "conduction_bottom_at": "zone-boundary point k = (0, 0, 1.5)", "valence_spin_splitting_meV": 0, "valence_spin_splitting_coefficient_α_eV_Å": 0, "conduction_spin_splitting_meV": 0, "conduction_spin_splitting_coefficient_α_eV_Å": 0}, "structure": {"cell": {"a": 6.343, "c": 18.659}, "sites": [["Cs", "6c", 0, 0, 0.2283], ["Sr", "3a", 0, 0, 0], ["As", "6c", 0, 0, 0.4347], ["O", "18h", 0.1473, 0.8527, 0.5907]], "relaxed_in": "r²SCAN", "starting_structure": "a calculated one from the Alexandria database"}, "ground_state": {"method": "r²SCAN", "program": "dft", "energy_above_hull_meV_per_atom": 22, "magnetic_order": "none"}, "notes_on_the_results": {"notes": ["Without the coupling, neither edge is a threefold level that lies clear of the other bands, so no split-off energy is given.", "The remaining notes are on the crystal's structure and ground state.", "The crystal's relaxation began in space group C2/m with 11 atoms in the primitive cell, and ended within 0.03 Å of the higher symmetry of space group R-3m."]}, "run_times": {"this_property": ["r²SCAN+SOC single point with band energies (11 atoms, 48 k-points, with a search for the band edges over many further k-points): 10 s on 16 vCPUs (Intel Xeon)."]}}